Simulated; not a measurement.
{"formula": "RaYAuSe3", "space_group": "Cmcm", "property": "electric field gradients and quadrupole couplings", "method": {"name": "r²SCAN+rVV10", "program": "dft", "known_error": "These runs use's own PAW data, which differ from the ground state's."}, "notes": ["The gradients are for atoms at rest. Vzz is the tensor's principal value of largest size. A coupling is the size of eQVzz/h, for the isotope's tabulated quadrupole moment Q (Stone, IAEA, INDC(NDS)-0833, 2021). A site's number counts its element's sites in the structure's order.", "Spin–orbit coupling is left out, which can move the gradients at and beside Au. In our tests it moved some heavy elements' by next to nothing, and Bi's in Bi₂Se₃ by over half.", "We haven't compared a gradient at Ra with measurement, so the known error doesn't cover it.", "The remaining notes are on the crystal's structure and ground state.", "Nearly all the compounds of Ra from which the hull is built are copies of like elements' compounds, so a missing competing phase is likelier than usual.", "The gap in r²SCAN+rVV10 is typically 20 to 30% too narrow, by our tests."], "caution": "Some of these results are doubtful; see the notes after them.", "values": {"sites": {"Ra": {"Vzz_1e21_V_per_m2": -5.46, "asymmetry": 1.0}, "Y": {"Vzz_1e21_V_per_m2": 2.72, "asymmetry": 0.52}, "Au": {"Vzz_1e21_V_per_m2": -8.33, "asymmetry": 0.75, "Vzz_axis": "along c", "isotope": "197Au", "quadrupole_coupling_size_MHz": 110, "highest_NQR_line_MHz": 60.1}, "Se1": {"Vzz_1e21_V_per_m2": -12.8, "asymmetry": 0.46}, "Se2": {"Vzz_1e21_V_per_m2": 18.5, "asymmetry": 0.15}}}, "structure": {"cell": {"a": 4.251, "b": 14.385, "c": 10.716}, "sites": [["Ra", "4c", 0, 0.2498, 0.25], ["Y", "4a", 0, 0, 0], ["Au", "4c", 0, 0.5389, 0.25], ["Se", "4c", 0, 0.9264, 0.25], ["Se", "8f", 0, 0.3648, 0.5461]], "relaxed_in": "r²SCAN+rVV10", "starting_structure": "a guess, made by putting other elements into another crystal's structure, with its cell estimated from like compounds, by learned potentials and a fit to DFT's volumes"}, "ground_state": {"method": "r²SCAN+rVV10", "program": "dft", "energy_above_hull_meV_per_atom": 5, "magnetic_order": "none"}, "notes_on_the_results": {"notes": ["By Löwdin's projections in the DFT code, Au's d orbitals hold 9.73 electrons, and dxy + dx²−y² − (dxz + dyz)/2 − dz² is +0.02, with z along the axis of Vzz. These counts move charge from anions to cations, so they compare only between sites with like neighbours, and to about 0.03 electron. A positive imbalance makes Vzz more positive, but uneven p orbitals, which aren't counted, often outweigh it.", "The gradient at Au is less sure than the known error says. Those of linear gold(I) were 11 to 38% too small, and those of square-planar gold(III) up to 1.9 mm/s off, most of all where the measured one is near zero.", "Where the asymmetry is near 1, Vzz's sign and axis say little."]}, "run_times": {"this_property": ["r²SCAN+rVV10 single point with electric field gradients (12 atoms, 144 k-points): 19 s on 4 vCPUs (Intel Xeon).", "r²SCAN+rVV10 single point (12 atoms, 144 k-points): 78 s on 4 vCPUs (Intel Xeon).", "Together these used 6.5 vCPU-minutes."]}}